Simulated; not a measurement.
{"formula": "TbAl2", "space_group": "Fd-3m", "property": "surface energy and work function", "of": {"face": "(1 1 1)", "terminations": ["Tb, with Al at 0.57 Å beneath it as cut", "3 Al, with Tb at 1.70 Å beneath it as cut"]}, "method": {"name": "r²SCAN on a slab", "program": "our DFT code", "known_error": "In our r²SCAN tests, work functions were 0.2 eV too low on average and up to 0.7 (37 faces of 16 crystals), and five elements' mean surface energies within 21% of measurement; compounds' are untested."}, "notes": ["The surface stress is rough: in our test on one face of a metal, it went from 0.8 to 1.9 N/m with the mesh and the thickness.", "The cut breaks 33.7 Tb–Al (3.26 Å), 11.2 Al–Al (2.78 Å) and 3.7 Tb–Tb (3.40 Å) bonds per nm², for the two new faces together.", "The slab's two sides differ, so its energy and stress are their means, and any pair of numbers is in the order of the terminations.", "The slab is bare and stoichiometric. A learned potential (PET-OMat) chose its cut and starting positions, from which r²SCAN relaxed it, with its middle held. A reconstruction may have been missed, and no other thickness was tried.", "The remaining notes are on the crystal's structure and ground state.", "Tb is calculated as trivalent, with its 4f electrons held in the core, so their moment and levels are left out. Its PAW file is pslibrary's, regenerated with an added f projector that was set by agreement with VASP."], "structure": {"origin_choice": 2, "cell": {"a": 7.854}, "sites": [["Tb", "8a", 0.125, 0.125, 0.125], ["Al", "16d", 0.5, 0.5, 0.5]], "relaxed_in": "r²SCAN", "starting_structure": "a calculated one from the Materials Project", "slab": {"atoms": 18, "thickness_A": 13.6, "surface_cell": {"a": 5.55, "b": 5.55, "gamma": 120.0}}}, "values": {"mean_surface_energy_J_per_m2": 1.4, "work_function_eV": [3.25, 4.45], "mean_tensile_surface_stress_averaged_over_directions_N_per_m": 1.3, "outer_atoms_move_out_from_slab_middle_A": [{"Tb": -0.08}, {"Al": -0.07}]}, "ground_state": {"method": "r²SCAN", "program": "our DFT code", "energy_above_hull_meV_per_atom": 0, "magnetic_order_without_4f_moments": "none"}, "notes_on_the_results": {"notes": ["Another cut of this face gives 1.46 J/m², as the mean of its two sides.", "The remaining notes are on the crystal's structure and ground state.", "An estimate puts this formula's other structure higher. It rests on a stored DFT result in VASP's r²SCAN+rVV10, shifted by a fit to the scale of our DFT code's r²SCAN. Only the shift depends on a structure that a learned potential relaxed."]}, "run_times": {"this_property": ["The learned potential PET-OMat, first guess at the structure, which DFT may not use (6 atoms): 6 s on 4 vCPUs (AMD EPYC).", "The learned potential PET-OMat, screening and relaxations of candidate slabs, 3 runs (at most 112 atoms): from 30 s (1 face) to 2.0 min (7 faces) on 16 vCPUs (AMD EPYC), summing to 3.1 min.", "Our DFT code, r²SCAN relaxation in a fixed cell, 7 runs (cell with vacuum): from 12 s (18 atoms, 49 k-points, 4 steps) to 87 s (30 atoms, 35 k-points, 5 steps) on 16 vCPUs (Intel Xeon), summing to 6.6 min.", "Our DFT code, r²SCAN single point, 10 runs: from 10 s (18 atoms, 100 k-points, cell with vacuum) to 92 s (36 atoms, 60 k-points, cell with vacuum) on 16 vCPUs (Intel Xeon), summing to 8.3 min.", "Our DFT code, r²SCAN single point, 3 runs (6 atoms): from 47 s (1,500 k-points) to 87 s (1,680 k-points) on 4 vCPUs (Intel Xeon), summing to 3.1 min.", "Together these used 5.0 vCPU-hours.", "These runs were for 7 cuts of its faces together."]}}